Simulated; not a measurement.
{"property": "XPS core-level shifts at a defect", "host": "wurtzite GaN", "formula": "GaN", "space_group": "P6_3mc", "defect": "Sc on a site of Ga next to an interstitial Li", "symbol": "Sc_Ga–Li_i(+1)", "charge": 1, "series": ["Core-level shifts of Li in wurtzite GaN", "Core-level shifts of Sc in wurtzite GaN", "Core-level shifts of the host's atoms around a guest on a site of Ga next to an interstitial Li in wurtzite GaN"], "method": "Every value is calculated by DFT, and not measured, in the plane-wave PAW program VASP 6.6.1. The cell has 156 sites, on a lattice from r²SCAN in our DFT code, with one mean-value k-point, a cutoff of 410 eV, a finer grid for the density than usual and the PAW files Ga_d_GW, Li_GW, N and Sc_sv. The start is the lowest state of this charge in an earlier search of many sites, shapes and spins, in r²SCAN and HSE06. Its relaxation is in the meta-GGA r²SCAN, as a closed shell. That state's bonds, charges and core levels are used to choose at most three atoms, within 5.5 Å of the defect. On that structure, r²SCAN, the screened hybrid HSE06 and the GGA PBEsol give each one's binding energy as the difference of two total energies (ΔSCF), without and with a whole core hole. Its electron leaves the cell, the valence electrons relax, and the atoms and the other core electrons are held. The hole has no spin, and there is no spin–orbit coupling. Such an energy holds a constant of the PAW file, so only its shift is given, from a reference in the same supercell. Our own code aligns each cell with the perfect one by its far atoms' core levels, and takes out the potential of a charged defect's images, as Kumagai and Oba's point charges (Phys. Rev. B 89, 195205) in the crystal's calculated static permittivity. Bader charges are from critic2, with the smooth valence density summed in the whole density's basins, so they can differ from all-electron ones. The warm-ups start from neutral atoms' density, which in a charged cell draws a harmless warning from VASP's mixer (BRMIX).", "definitions": "A positive shift is to a higher binding energy. It's that between two peaks of one sample, with one Fermi level, in the limit of few defects. A defect that moves the Fermi level also moves all the peaks together, which isn't counted. A charged defect's own potential is counted, with no screening by free carriers or by a nearby defect of the other sign. The initial-state part is from the Kohn–Sham core level in the ground state, and the screening part is the rest, which is negative where the electrons screen the hole better than at the reference. The final state is the one that an SCF with a closed shell reached, and there are no satellites, widths or intensities. Few atoms lie beside a dilute defect, so a shift doesn't show that its peak could be seen. A small v is a vacancy.", "lab_check": "This method missed its lab check, whose mark was a mean miss of 25%. On 36 shifts of a host's atom with one or two known bonds changed, r²SCAN's mean miss was 0.63 eV, or 56% of the measured shifts' mean size (59% in HSE06 and 52% in PBEsol). Of the 34 that were measured at 0.3 eV or more, it gave 33 the right sign and 1 almost no shift, but it gave the smaller shift of Si–H in silicon the wrong sign. All are lines of O, C, Si, Ge or As, so no metal's line was checked, and none was measured at a lone defect in a bulk crystal. They are of the same bond at a surface, at an interface or in a film, where its strain, screening and charge differ. Our shift was too large in 13 of the 14 where our defect was charged (mostly O–H), and too small in 15 of the 22 where it was neutral. On 6 shifts between two forms of a guest, mostly in heavily doped or implanted samples, r²SCAN's mean miss was 2.55 eV (89%), with every sign right. Most of that miss is from two shifts in SiO₂ between forms of opposite charge, which it made about 2.5 times too large.", "known_error": "In our tests in r²SCAN, a cell about twice as large moved 35 shifts at 16 charged defects by a mean 0.02 eV (1.5% of their mean size) and at most 0.08, and 12 shifts at 6 neutral ones by a mean 0.04 eV (6%) and at most 0.15, at a deep defect in silicon. A cutoff of 600 eV with harder PAW files for the light elements moved 20 shifts by a mean 0.01 eV (0.7%). Like atoms' core levels in the perfect cells differ by up to 0.04 eV, and mostly by under 0.01, so a shift of under 0.1 eV means little. Searching 61 defects again, with three times the random moves, found a lower state at 7 of their 183 stable charges (4%).", "lines": [{"line": "Li 1s", "atom": "Li1", "which": "the defect's own Li", "neighbours_in_r²SCAN": "3 N at 1.90 to 1.94 Å and 6 Ga at 2.29 to 2.42 Å", "Bader_charge_in_r²SCAN_e": 0.8, "against": "the line of Li_Ga(-2) in the same crystal", "shift_eV": {"r²SCAN": 3.68, "HSE06": 3.72, "PBEsol": 3.47}, "agreement_between_methods": "The three methods agree on the sign. They span 0.25 eV, or 7% of their mean size.", "parts_in_r²SCAN_eV": {"initial_state": 4.15, "screening": -0.47}, "alignment_and_images_included_in_r²SCAN_eV": 1.08, "reference_sites_in_r²SCAN": [{"neighbours": "4 N at 2.03 to 2.04 Å", "Bader_charge_e": 0.83}]}, {"line": "Sc 2p", "atom": "Sc2", "which": "the defect's own Sc", "neighbours_in_r²SCAN": "4 N at 2.05 to 2.08 Å", "Bader_charge_in_r²SCAN_e": 1.88, "against": "the line of Sc_Ga(0) in the same crystal", "shift_eV": {"r²SCAN": 0.44, "HSE06": 0.46, "PBEsol": 0.43}, "agreement_between_methods": "The three methods agree on the sign. They span 0.03 eV, or 7% of their mean size.", "parts_in_r²SCAN_eV": {"initial_state": 0.44, "screening": 0.0}, "alignment_and_images_included_in_r²SCAN_eV": 0.32, "reference_sites_in_r²SCAN": [{"neighbours": "4 N at 2.06 to 2.07 Å", "Bader_charge_e": 1.87}]}, {"line": "N 1s", "atom": "N3", "which": "the N whose bonds the defect changes most, or one of several such, which is on or near a site of its own, 1.9 Å from the nearest part of the defect", "neighbours_in_r²SCAN": "1 Li at 1.90 Å, 3 Ga at 1.98 to 2.00 Å and 1 Sc at 2.08 Å", "Bader_charge_in_r²SCAN_e": -1.72, "against": "the line of N in the perfect crystal", "shift_eV": {"r²SCAN": 0.19, "HSE06": 0.22, "PBEsol": 0.17}, "agreement_between_methods": "The three methods agree on the sign. They span 0.05 eV, or 26% of their mean size.", "parts_in_r²SCAN_eV": {"initial_state": 0.15, "screening": 0.04}, "alignment_and_images_included_in_r²SCAN_eV": 0.34, "reference_sites_in_r²SCAN": [{"neighbours": "4 Ga at 1.95 Å", "Bader_charge_e": -1.61}]}], "structure_in_r²SCAN": {"shape": "One Li lies between the sites, with 3 N at 1.90 to 1.94 Å and 6 Ga at 2.29 to 2.42 Å. One Sc lies on a 4-fold site of Ga, with 4 N at 2.05 to 2.08 Å. Those two atoms are 3.98 Å apart.", "largest_force_eV_per_Å": 0.02, "triplet_above_the_closed_shell_at_this_structure_and_k_point_eV": 3.16, "nearest_and_most_shifted_atoms": {"columns": "atom, x, y and z (Å from the defect's middle), Bader charge (e), and initial-state shift (eV; Ga 2p, Li 1s, N 1s and Sc 2p) from its own site in the perfect crystal, or for one of the defect's own atoms from its reference", "rows": ["Li1 -1.621 -0.933 -0.682 +0.80 +4.15", "Sc2 1.621 0.933 0.682 +1.88 +0.44", "N3 -0.093 -0.051 0.031 -1.72 +0.15", "N4 -3.151 0.001 0.063 -1.66 +0.59", "N5 -1.576 -2.728 0.063 -1.66 +0.59", "N6 1.628 2.888 0.052 -1.66 -0.13", "N7 3.320 -0.035 0.051 -1.66 -0.13", "N8 1.623 0.936 2.749 -1.66 -0.08", "Ga9 -3.241 0.077 -1.949 +1.57 +0.69", "Ga10 -1.553 -2.844 -1.947 +1.57 +0.69", "Ga11 0.089 0.051 -1.954 +1.57 +0.67", "Ga12 -3.226 -1.861 0.787 +1.58 +0.62", "Ga13 0.069 -1.876 0.774 +1.58 +0.60", "Ga14 -1.591 1.004 0.774 +1.58 +0.60", "N15 -3.129 -1.808 -2.487 -1.62 +0.54", "N16 -1.567 0.931 -2.502 -1.62 +0.52"]}, "references": {"Li_Ga(-2)": "One Li lies on a 4-fold site of Ga, with 4 N at 2.03 to 2.04 Å.", "Sc_Ga(0)": "One Sc lies on a 4-fold site of Ga, with 4 N at 2.06 to 2.07 Å."}, "primitive_cell_Å": ["3.1839 0.0000 0.0000", "-1.5920 2.7574 0.0000", "0.0000 0.0000 5.1846"], "supercell_matrix": [[3, -1, 1], [-2, -3, 2], [1, -2, -2]], "nearest_image_Å": 12.6}, "run_times": ["r²SCAN relaxation in VASP, with core levels and a triplet's single point, 3 runs (156 to 157 atoms): 599 to 1,032 s each on 16 vCPUs (AMD EPYC, Intel Xeon).", "r²SCAN relaxation of the perfect cell in VASP, with core levels (156 atoms): 701 s on 16 vCPUs (AMD EPYC).", "r²SCAN single point in VASP, and its Bader charges in critic2, 4 runs (156 to 157 atoms): 462 to 1,004 s each on 16 vCPUs (AMD EPYC, Intel Xeon).", "r²SCAN single points without a core hole and with each, in VASP, from a semilocal warm-up, 4 runs (156 to 157 atoms): 970 to 3,024 s each on 16 vCPUs (AMD EPYC, Intel Xeon).", "HSE06 single point without a core hole, in VASP, from a semilocal warm-up, 4 runs (156 to 157 atoms): 2,441 to 3,052 s each on 16 vCPUs (AMD EPYC).", "HSE06 single point with a core hole, in VASP, from a semilocal warm-up, 6 runs (156 to 157 atoms): 1,786 to 3,535 s each on 16 vCPUs (AMD EPYC, Intel Xeon).", "PBEsol single points without a core hole and with each, in VASP, from a semilocal warm-up, 4 runs (156 to 157 atoms): 486 to 3,205 s each on 16 vCPUs (AMD EPYC).", "PBEsol single point without a core hole, in VASP, from a semilocal warm-up (156 atoms): 181 s on 16 vCPUs (Intel Xeon)."]}